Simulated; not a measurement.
{"film": "amorphous In₂O₃", "defect": "an oxygen vacancy", "method": "Plane-wave PAW DFT in VASP 6.6.1, with the potentials In_d, Ga_d_GW, Zn, O and H, at 450 eV, in a periodic amorphous cell of about 72 metal atoms, made self-consistent at the one k-point (¼, ¼, ¼). Each run begins with a rough one in PBEsol, which in a charged cell gives a BRMIX warning, as it starts from neutral atoms. Every run is a single point at a structure that r²SCAN relaxed in our DFT code, in a cell that a learned potential had quenched. A defect's structure is a minimum from a search about one site. It needn't be the lowest there, nor its charge the stable one. The cell has one defect for about 100 O, and a uniform background cancels any charge. Its O are matched to the perfect film's by the least movement, which also names any vacant site, and a distance from the defect is from the nearest of that site and its H. The O K edge is the absorption of X-rays by one O's 1s electron, in the dipole approximation, as the mean of three polarisations. The cell is made self-consistent, without spin, with a whole 1s electron or half of one taken from that O and from the cell, in the meta-GGA r²SCAN or LAK. With that density held, the empty levels are found at four special k-points. A line's energy is its level, plus the cost in total energy of the whole hole in the same functional, plus one constant for each method, which puts crystalline ZnO's highest peak at 537.6 eV, the median of seven published spectra, which span 1.1 eV. Lines are Gaussians, 1 eV wide at half height, and there are no vibrations or excitations of a second electron. Everything is for 528 to 548 eV. The edge is where the cross-section first reaches 0.25 Mb, the mean energy is weighted by it, and a peak is a maximum that stands out by 3% of the highest. An initial-state shift is the depth of r²SCAN's 1s level with no hole, less the mean in the perfect cell. For that, the levels of the half of the atoms that lie furthest from the defect are aligned with the perfect cell's. The O is the hydroxyl's, or at a vacancy the one within 4 Å whose level the vacancy changes most, up or down. It's compared with the O at the same site of the perfect film. A film's spectrum would be the mean over all its O. The initial-state shifts aren't corrected for the charged defect's periodic images or background. In, Ga and Zn count as bonded to O within 2.65, 2.35 and 2.5 Å, and to H within 2.45, 2.2 and 2.25, and H to O within 1.3.", "film's_making": "The film is modelled by 7 cubic, periodic and stoichiometric cells of 180 atoms, with no surface and no hydrogen of their own. A learned potential cooled each from a melt, at 30 K/ps from 1,900 to 700 K, at no pressure. Most compositions were cooled more slowly, but those like this one then tend to crystallise. 5 more of this film's cells were dropped for beginning to crystallise. r²SCAN relaxed the cells to zero pressure, though a cube keeps a shear stress of about 1 GPa, and aged them: it put a vacancy (neutral, and +2) or a proton at each O, or a hydride beside each metal atom, relaxed, undid that and relaxed again, and kept any form that was over 0.04 eV lower with no O–O or metal–metal bond. A wider search can still find lower ones. A sputtered or ALD film isn't made so, and its structure may differ.", "known_errors": "At three sites in r²SCAN with a whole hole, a 3×3×3 mesh in place of the four k-points changed the cross-section by 1% on average, and moved the edge and peaks by at most 0.1 eV, though a faint peak can come or go. No larger cell was tried, and no second code has repeated a spectrum.", "lab_check": "Six measured peaks of crystalline β-Ga₂O₃, In₂O₃ and Mg(OH)₂ were compared with our nearest ones. On the scale that we had fixed beforehand, from the highest peaks of ZnO and MgO, r²SCAN's with a whole hole were 1.0 eV off on average, or 30% of the peaks' spacing, which misses our bar of 15%. That matched different peaks of MgO, so after seeing the spectra we set the scale here on ZnO alone. On it the miss is 0.5 eV (15%) with a whole hole in either functional, which is no fresh test. Half a hole does as well on the oxides, but gives no separate first peak in the hydroxide. The heights weren't checked, and we found no measured spectrum of a film like these or of a defect.", "series": "O K edges: oxygen vacancies in amorphous In₂O₃", "cell": {"name": "cell 2, site 78", "atoms_with_no_defect": "In72 O108", "side_Å": 13.55, "film's_density_g/cm³": 6.77}, "charge": "+2", "metals_about_the_vacant_site_in_the_perfect_film": "In3", "atoms_within_4_Å_of_the_defect_or_described_below,_by_their_numbers_in_this_cell,_xyz_in_Å": "the vacant site: 0.00 0.00 0.00; O 130: 1.85 -0.96 -0.27; In 23: 0.99 -1.24 1.54; In 69: -1.51 -1.43 -1.12; In 28: -0.26 1.98 -1.68; O 167: -0.29 -2.67 0.38; O 116: -1.58 0.38 -2.26; O 102: -2.72 -0.79 0.42; O 170: -1.58 2.58 -0.22; O 166: 1.51 2.64 -0.84; O 105: 1.97 0.52 2.42; O 75: -0.49 -0.87 3.01; In 64: 2.17 2.08 1.04; O 147: -0.03 -2.22 -2.42; O 93: 0.87 0.86 -3.14; O 178: 0.13 2.57 2.36; In 68: 1.62 -2.96 -1.23; In 38: -2.45 -1.11 2.46; In 37: -1.97 2.66 1.82; In 35: 3.58 -0.33 -1.24", "O": "atom 167", "is": "the most changed O within 4 Å", "neighbours_(and_how_many_O_each_metal_has)": "In at 2.13 Å (5 O), In at 2.24 Å (5 O), In at 2.29 Å (5 O), In at 2.52 Å (6 O)", "from_the_defect_Å": 2.71, "in_the_perfect_film": "In at 2.08 Å (5 O), In at 2.28 Å (6 O), In at 2.32 Å (6 O), In at 2.52 Å (6 O)", "moved_from_there_Å": 0.17, "initial-state_shift_in_r²SCAN_eV": 0.46, "of_which_the_change_from_the_perfect_film_eV": 0.41, "absorption_in_the_perfect_film": {"cross-section_in_Mb_at_every_0.5_eV_from_528_eV": {"r²SCAN, whole hole": "0.00 0.00 0.00 0.01 0.05 0.15 0.28 0.42 0.59 0.74 0.78 0.78 0.85 0.92 0.87 0.86 0.80 0.76 0.75 0.68 0.58 0.49 0.47 0.45 0.41 0.39 0.36 0.30 0.26 0.25 0.26 0.28 0.28 0.29 0.29 0.28 0.31 0.33 0.35 0.35 0.33", "r²SCAN, half a hole": "0.00 0.00 0.01 0.03 0.09 0.18 0.30 0.46 0.67 0.78 0.75 0.76 0.97 1.06 1.01 0.98 0.97 1.02 1.01 0.92 0.76 0.66 0.65 0.61 0.56 0.50 0.42 0.35 0.32 0.32 0.34 0.32 0.32 0.32 0.31 0.33 0.35 0.36 0.37 0.34 0.33", "LAK, whole hole": "0.00 0.00 0.00 0.02 0.08 0.19 0.30 0.41 0.57 0.70 0.74 0.75 0.83 0.95 0.95 0.87 0.75 0.70 0.69 0.63 0.55 0.47 0.45 0.44 0.40 0.39 0.36 0.30 0.26 0.25 0.26 0.28 0.28 0.29 0.29 0.28 0.31 0.33 0.34 0.35 0.33"}, "peaks_in_eV_(and_Mb)": {"r²SCAN, whole hole": "534.5 (0.92)", "r²SCAN, half a hole": "532.6 (0.79), 534.4 (1.07), 536.7 (1.02), 546.9 (0.37)", "LAK, whole hole": "534.7 (0.97)"}, "edge_eV": {"r²SCAN, whole hole": 530.88, "r²SCAN, half a hole": 530.81, "LAK, whole hole": 530.77}, "mean_energy_eV": {"r²SCAN, whole hole": 537.72, "r²SCAN, half a hole": 537.75, "LAK, whole hole": 537.7}}, "absorption_with_the_defect": {"cross-section_in_Mb_at_every_0.5_eV_from_528_eV": {"r²SCAN, whole hole": "0.00 0.00 0.00 0.00 0.02 0.07 0.25 0.56 0.90 1.07 0.97 0.78 0.66 0.61 0.61 0.72 0.75 0.65 0.60 0.61 0.68 0.63 0.50 0.41 0.36 0.35 0.38 0.36 0.34 0.32 0.28 0.29 0.35 0.40 0.38 0.32 0.30 0.32 0.35 0.38 0.38", "r²SCAN, half a hole": "0.00 0.00 0.00 0.01 0.05 0.14 0.30 0.56 0.91 1.16 1.09 0.91 0.81 0.76 0.80 0.87 0.86 0.79 0.76 0.86 0.89 0.77 0.64 0.52 0.47 0.47 0.45 0.43 0.40 0.35 0.34 0.39 0.44 0.45 0.39 0.34 0.35 0.37 0.40 0.40 0.37", "LAK, whole hole": "0.00 0.00 0.00 0.00 0.02 0.10 0.31 0.64 0.89 0.98 0.89 0.74 0.66 0.63 0.64 0.75 0.73 0.60 0.54 0.57 0.65 0.60 0.47 0.39 0.34 0.34 0.37 0.37 0.35 0.32 0.28 0.28 0.35 0.39 0.38 0.32 0.30 0.32 0.35 0.38 0.37"}, "peaks_in_eV_(and_Mb)": {"r²SCAN, whole hole": "532.5 (1.08), 535.8 (0.76), 538.1 (0.69), 544.6 (0.40)", "r²SCAN, half a hole": "532.6 (1.17), 535.6 (0.87), 537.8 (0.90), 544.3 (0.45), 547.2 (0.41)", "LAK, whole hole": "532.4 (0.99), 535.7 (0.77), 538.1 (0.65), 541.2 (0.38), 544.6 (0.40)"}, "edge_eV": {"r²SCAN, whole hole": 531.01, "r²SCAN, half a hole": 530.87, "LAK, whole hole": 530.89}, "mean_energy_eV": {"r²SCAN, whole hole": 537.86, "r²SCAN, half a hole": 537.85, "LAK, whole hole": 537.84}}, "change_from_the_perfect_film_eV": {"edge": {"r²SCAN, whole hole": 0.13, "r²SCAN, half a hole": 0.06, "LAK, whole hole": 0.12}, "mean energy": {"r²SCAN, whole hole": 0.14, "r²SCAN, half a hole": 0.1, "LAK, whole hole": 0.14}}, "run_times": ["r²SCAN ground state, with core levels and field gradients, in VASP, 2 runs (179 to 180 atoms): 587 to 640 s each on 16 vCPUs (AMD EPYC).", "r²SCAN single point with a core hole, and its absorption at that density, in VASP, 2 runs (179 to 180 atoms): 2,493 to 2,785 s each on 16 vCPUs (AMD EPYC, Intel Xeon).", "r²SCAN single point with half a core hole, and its absorption at that density, in VASP, 2 runs (179 to 180 atoms): 1,414 to 2,803 s each on 16 vCPUs (AMD EPYC).", "LAK single point with a core hole, and its absorption at that density, in VASP, 2 runs (179 to 180 atoms): 1,832 to 3,075 s each on 16 vCPUs (AMD EPYC).", "LAK ground state, with core levels and field gradients, in VASP, 2 runs (179 to 180 atoms): 774 to 957 s each on 16 vCPUs (Intel Xeon)."]}